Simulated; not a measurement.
{"formula": "MgMnIn4S8", "space_group": "R3m", "property": "electronic permittivity and Born charges", "method": {"name": "HSE06 perturbation theory, with the ions held, on the structure from r²SCAN, in its magnetic order and averaged over that order's domains", "program": "dft", "known_error": "In our tests of HSE06 on 15 magnetic insulators, beside four in which it gave no value or didn't finish, the electronic permittivity was typically 6% from the measured one, and no crystal's mean error was much over 10%, except in two compounds of Eu, whose values were 20 and 51% too high."}, "notes": ["The indices and the reflectance, at normal incidence, hold well below the gap and above the vibrations, and the polarisability is by Clausius and Mossotti's relation. A single permittivity is a mean over directions, and the single index and the reflectance follow from the mean electronic permittivity. The principal indices are listed lowest first, and the birefringence is their spread.", "Tensors have x along a and y in the plane of a and b, and a Born tensor is that of the atom at its site's listed position, with a row for each direction of the field. An element's sites are numbered in the structure's order.", "The structure's stability wasn't tested in HSE06.", "The remaining notes are on the crystal's structure and ground state.", "r²SCAN can choose the wrong magnetic order, or give one to a crystal that really has none."], "caution": "Some of these results are doubtful; see the notes after them.", "values": {"electronic_permittivity": 6.06, "refractive_index": 2.46, "principal_refractive_indices": [2.432, 2.476, 2.476], "birefringence": 0.044, "reflectance_below_the_gap": 0.178, "electronic_polarisability_Å3_per_formula_unit": 46.9, "electronic_permittivity_tensor": [[6.13, 0, 0], [0, 6.13, 0], [0, 0, 5.92]], "born_charges_e": [{"site": "Mg", "mean": 2.31, "tensor": [[2.28, 0, 0], [0, 2.28, 0], [0, 0, 2.38]]}, {"site": "Mn", "mean": 2.35, "tensor": [[2.13, 0, 0], [0, 2.13, 0], [0, 0, 2.79]]}, {"site": "In1", "mean": 3.38, "tensor": [[3.35, 0, 0], [0, 3.35, 0], [0, 0, 3.45]]}, {"site": "In2", "mean": 3.5, "tensor": [[3.9, -0.34, -0.27], [-0.34, 3.5, 0.16], [-0.22, 0.13, 3.1]]}, {"site": "S1", "mean": -2.26, "tensor": [[-2.1, 0, 0], [0, -2.1, 0], [0, 0, -2.58]]}, {"site": "S2", "mean": -2.57, "tensor": [[-2.14, 0, 0], [0, -2.14, 0], [0, 0, -3.44]]}, {"site": "S3", "mean": -2.4, "tensor": [[-2.83, 0.41, 0.46], [0.41, -2.36, -0.27], [0.49, -0.29, -2.01]]}, {"site": "S4", "mean": -2.17, "tensor": [[-2.35, 0.14, 0.18], [0.14, -2.19, -0.11], [0.23, -0.13, -1.96]]}]}, "structure": {"cell": {"a": 7.652, "c": 18.526}, "sites": [["Mg", "3a", 0, 0, 0], ["Mn", "3a", 0, 0, 0.3753], ["In", "3a", 0, 0, 0.7607], ["In", "9b", 0.1625, 0.8375, 0.2144], ["S", "3a", 0, 0, 0.1342], ["S", "3a", 0, 0, 0.6238], ["S", "9b", 0.1525, 0.8475, 0.4642], ["S", "9b", 0.1768, 0.8232, 0.9613]], "relaxed_in": "r²SCAN", "starting_structure": "a calculated one from the Alexandria database"}, "ground_state": {"method": "r²SCAN", "program": "dft", "energy_above_hull_meV_per_atom": 18, "magnetic_order": "antiferromagnetic"}, "notes_on_the_results": {"notes": ["Those differ slightly, which adds to the error of any difference between the runs, and can by itself fail a check.", "The field's first k-mesh was too coarse, so HSE06's response is from a finer one.", "Where the gap without exact exchange is narrow or closed, as it is here, HSE06's electronic permittivity can be far off.", "The remaining notes are on the crystal's structure and ground state.", "Without a U, the gap in r²SCAN of a compound with moments on an open d shell can be several times too narrow."]}, "run_times": {"this_property": ["HSE06 single point (28 atoms, 18 k-points, spin-polarised): 2.5 min on 16 vCPUs (Intel Xeon).", "HSE06 DFPT permittivity and Born charges with their ground state (28 atoms, 18 k-points, spin-polarised): 73 min on 32 vCPUs (Intel Xeon).", "PBEsol+U single point, 2 runs (28 atoms, 18 k-points, spin-polarised): 24 to 28 s each on 4 vCPUs (AMD EPYC).", "PBEsol+U single point (28 atoms, 72 k-points, spin-polarised): 24 s on 16 vCPUs (Intel Xeon).", "PBEsol+U search for the lowest filling of the orbitals (28 atoms, 4 k-points, spin-polarised, light settings): 19 s on 4 vCPUs (AMD EPYC).", "PBEsol+U single point with band energies, 2 runs (28 atoms, 72 k-points, spin-polarised): 29 s (bands at 5 k-points) and 85 s (bands at 96 k-points) on 16 vCPUs (Intel Xeon).", "HSE06 DFPT permittivity and Born charges with their ground state (28 atoms, 60 k-points, further k-points of its own for the field's response, spin-polarised): 2.1 h on 32 vCPUs (Intel Xeon).", "Together these used 108 vCPU-hours."]}}